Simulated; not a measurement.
{"reaction": "InH2Cl → InH2 + Cl", "what": "Loss of Cl from chlorodihydridoindium as a radical, in the gas", "about": "Each species is calculated as one uncharged molecule in vacuum, in its lowest form found, whatever its form in a real solid, liquid or vapour. Molecules are chosen to fill series, and some have never been made.", "series": ["Loss of Cl from MH2Cl as a radical, in the gas", "Loss of X from InH2X as a radical, in the gas", "Loss of Cl from InClZ2 as a radical, in the gas", "Loss of Cl from InClₙH₃₋ₙ as a radical, in the gas"], "method": {"program": "The DFT code, in Gaussian basis sets, with all electrons and scalar relativity (X2C).", "structures": "Shapes, conformers and spins were searched with the learned potential OrbMol-v2. The lowest few of each spin were then relaxed in PBE0-D3(BJ), which also gave the harmonic vibrations. That used x2c-TZVPPall on C and H, and the energies' basis on other atoms.", "energies": "Single points on those structures, each with a search for lower electronic states, in x2c-TZVPPall (quadruple zeta from K on) with added diffuse functions, and with no counterpoise correction. Open shells are unrestricted, and so is a singlet where that lowers it. Each species has the spin that is lowest in ωB97M-V, which is the main method. ωB97M(2) is a double hybrid.", "CCSD(T)": "On restricted Hartree–Fock orbitals, in x2c-TZVPPall, plus MP2's change on going to x2c-QZVPPall with added diffuse functions. Hf to Hg instead have cc-pwCVTZ-PP and cc-pwCVQZ-PP, with core potentials. The valence is correlated, with any shells just under it, and the rest is frozen. It isn't extrapolated to a complete basis.", "thermal_terms": "An ideal gas at 1 bar, of rigid rotors with PBE0-D3(BJ)'s unscaled harmonic vibrations. The entropy of modes under about 100 cm⁻¹ is damped by Grimme's formula. Only one conformer counts, so entropies and free energies of floppy molecules are rough. All the methods share these terms, and the spin–orbit shift.", "charges_and_bond_orders": "Intrinsic charges and spin populations come from the DFT code's own form of intrinsic atomic orbitals, and bond orders are Wiberg–Mayer indices in similar orbitals.", "spin_orbit_coupling": "Its shift is that of self-consistent two-component PBE0, in a triple-zeta basis with spin–orbit core potentials on heavy atoms. A light degenerate radical has its first-order lowering instead, and a free F, Cl or Br atom has its hydride's shift plus that lowering (an atom's from the DFT code's built-in PBE atom)."}, "check_against_measurements": "This reaction counts as unchecked, as the check had too few cases like it. On 36 measured main-group bond enthalpies (nearly all to H, halogens or alkyls, and none of them to Ga or In), ωB97M-V is off by a mean of 10 kJ/mol (3.1%), and passes the marks that were set beforehand.", "check_of_the_search": "Of 139 random reactions that were searched again, with 2.5 times the effort and other random starts, 0 of 263 species and 2 of 32 saddles came out over 4 kJ/mol lower. The largest fall in a barrier was 41 kJ/mol (13%). The reaction enthalpies moved by a mean of 0.1 kJ/mol (0.04%). That leaves out 1 whose repeat hadn't ended.", "products_less_reactants": {"enthalpy_at_298_K_kJ_per_mol": {"ωB97M-V": 414.4, "PBE0-D3(BJ)": 407.1, "r²SCAN-D4": 408.7, "ωB97M(2)": 411.6, "CCSD(T)": 406.1}, "agreement": "The 5 values agree on its sign. They span 8 kJ/mol, or 2% of ωB97M-V's.", "its_parts_kJ_per_mol": {"ωB97M-V electronic energy": 424.5, "spin–orbit shift": -4.0, "PBE0-D3(BJ) zero-point energy": -10.1, "heating to 298 K": 3.9}, "PBE0-D3(BJ)_entropy_at_298_K_J_per_mol_K": 123, "ωB97M-V_Gibbs_energy_at_1_bar_kJ_per_mol": {"298 K": 378, "500 K": 353, "700 K": 328}, "D3(BJ)_dispersion's_part_of_PBE0's_value_kJ_per_mol": 3.2}, "the_broken_bond_in_PBE0-D3(BJ)": {"ligand": "Cl", "distances_Å": {"In–Cl": 2.345}, "bond_order": 0.9, "relaxed_force_constant_N_per_m": 194, "ligand's_intrinsic_charge_e": -0.42, "ligand's_Bader_charge_e": -0.63, "electronic_energy_to_part_the_unrelaxed_fragments_kJ_per_mol": 424, "their_relaxation_afterwards_kJ_per_mol": {"the rest": -8, "the ligand": 0}}, "ceilings_on_the_rate": {"method": "A rough ceiling, as no path was searched: the equilibrium constant, times the rate at which the two products would rejoin if every collision of hard spheres 5 Å across did so, and at most kT/h. A barrier to rejoining, a change of spin or the need to line up makes the real rate lower, perhaps by powers of ten. It's the forward rate alone, in the high-pressure limit, so a small molecule at a reactor's pressure can be far slower, and a surface far faster. The rates aren't checked against measurements, and an error of 10 kJ/mol changes one 8-fold at 300 °C. The methods share their entropies, whose error can be tenfold too, and isn't in the spread.", "200 °C": {"log10_of_the_rate_per_s": {"ωB97M-V": -29.4, "PBE0-D3(BJ)": -28.6, "r²SCAN-D4": -28.8, "ωB97M(2)": -29.1, "CCSD(T)": -28.5}, "spread_across_methods_in_powers_of_ten": 0.9, "in_ωB97M-V": {"set_by": "the products' parting", "ΔH_kJ_per_mol": 415, "log10_of_the_prefactor_of_exp(−ΔH/RT)_per_s": 16.4}}, "300 °C": {"log10_of_the_rate_per_s": {"ωB97M-V": -21.5, "PBE0-D3(BJ)": -20.8, "r²SCAN-D4": -21.0, "ωB97M(2)": -21.2, "CCSD(T)": -20.7}, "spread_across_methods_in_powers_of_ten": 0.8, "in_ωB97M-V": {"set_by": "the products' parting", "ΔH_kJ_per_mol": 415, "log10_of_the_prefactor_of_exp(−ΔH/RT)_per_s": 16.3}}, "400 °C": {"log10_of_the_rate_per_s": {"ωB97M-V": -15.9, "PBE0-D3(BJ)": -15.3, "r²SCAN-D4": -15.5, "ωB97M(2)": -15.7, "CCSD(T)": -15.3}, "spread_across_methods_in_powers_of_ten": 0.6, "in_ωB97M-V": {"set_by": "the products' parting", "ΔH_kJ_per_mol": 415, "log10_of_the_prefactor_of_exp(−ΔH/RT)_per_s": 16.3}}}, "species": [{"species": "InH2Cl", "name": "chlorodihydridoindium", "formula": "H2ClIn", "spin": "singlet", "starts_relaxed": {"by the learned potential": 16, "by DFT, until clearly higher": 3}, "in_PBE0-D3(BJ)": {"bonds_to_the_centre": [{"ligand": "H", "count": 2, "distances_Å": {"In–H": 1.706}, "bond_order": 0.91, "relaxed_force_constant_N_per_m": 203, "ligand's_intrinsic_charge_e": -0.17}, {"ligand": "Cl", "count": 1, "distances_Å": {"In–Cl": 2.345}, "bond_order": 0.9, "relaxed_force_constant_N_per_m": 194, "ligand's_intrinsic_charge_e": -0.42}], "angles_degrees": {"Cl–In–H": [112], "H–In–H": [135]}, "centre's_charge_e": {"intrinsic": 0.76, "Bader": 1.26}, "dipole_moment_D": 2.86, "highest_filled_level_eV": -8.23, "orbital_gap_eV": 6.22, "zero_point_energy_kJ_per_mol": 33.5, "entropy_at_298_K_J_per_mol_K": 276, "strongest_harmonic_infrared_bands_[cm⁻¹,km/mol]": [[347, 78], [542, 96], [572, 142], [1867, 53], [1878, 217]], "atoms_Å": "In 0.000 0.000 0.000; H 0.416 -1.209 -1.130; H -0.088 1.703 -0.028; Cl -0.590 -0.892 2.087"}}, {"species": "InH2", "name": "indium dihydride", "formula": "H2In", "spin": "doublet", "⟨S²⟩_in_ωB97M-V": 0.753, "starts_relaxed": {"by the learned potential": 8, "by DFT, until clearly higher": 3}, "in_PBE0-D3(BJ)": {"bonds_to_the_centre": [{"ligand": "H", "count": 2, "distances_Å": {"In–H": 1.758}, "bond_order": 0.94, "relaxed_force_constant_N_per_m": 160, "ligand's_intrinsic_charge_e": -0.17}], "angles_degrees": {"H–In–H": [121]}, "centre's_charge_e": {"intrinsic": 0.35, "Bader": 0.72}, "centre's_intrinsic_spin_population": 0.8, "dipole_moment_D": 0.42, "highest_filled_level_eV": -5.42, "orbital_gap_eV": 2.86, "zero_point_energy_kJ_per_mol": 23.4, "entropy_at_298_K_J_per_mol_K": 234, "strongest_harmonic_infrared_bands_[cm⁻¹,km/mol]": [[605, 144], [1625, 130], [1686, 473]], "atoms_Å": "In 0.000 0.000 0.000; H 0.752 0.451 -1.524; H 0.871 -0.969 1.181"}}, {"species": "Cl", "name": "chlorine atom", "formula": "Cl", "smiles": "[Cl]", "spin": "doublet", "⟨S²⟩_in_ωB97M-V": 0.752}], "run_times": ["search over shapes, conformers and spins, with the learned potential OrbMol-v2, 2 runs (3 to 4 atoms): 9 to 16 s each on 4 vCPUs (AMD EPYC).", "PBE0-D3(BJ) relaxations and vibrations, in the DFT code, 3 runs (1 to 4 atoms): 5 to 99 s each on 4 vCPUs (AMD EPYC, Intel Xeon).", "single points in four functionals, with PBE0's charges and bond orders, in the DFT code, 3 runs (1 to 4 atoms): 7 to 36 s each on 4 vCPUs (AMD EPYC, Intel Xeon).", "PBE0 single points without and with spin–orbit coupling, in the DFT code, 3 runs (2 to 4 atoms): 3 to 9 s each on 4 vCPUs (AMD EPYC).", "CCSD(T) in a triple-zeta basis, and MP2 in a quadruple-zeta one, in the DFT code, 3 runs (1 to 4 atoms): 4 to 17 s each on 4 vCPUs (AMD EPYC).", "PBE0-D3(BJ) single points of the two unrelaxed fragments, in the DFT code (3 atoms): 8 s on 4 vCPUs (AMD EPYC)."]}